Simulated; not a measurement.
{"formula": "ZrTiGe", "space_group": "P-62m", "property": "optical response and colour of a metal", "method": {"name": "r²SCAN", "program": "dft", "known_error": "In our tests on 21 metals, its reflectance near 633 nm missed the measured one by 4 percentage points in the median, but by 19 to 28 in copper, TiN and AuAl₂, and in an earlier test by 38 in VN."}, "notes": ["The spectrum is that of independent particles, without local fields or spin–orbit coupling. The free electrons' damping isn't calculated, but taken as 0.1 eV. The transitions between bands are smeared by 0.1 eV, and their lifetimes, which would smooth peaks and dips, are left out.", "A reflectance is a flat surface's at normal incidence, and the colour is that of its mirror reflection in daylight. They and ε are means over polarisations. The film is free-standing and has that mean ε, and the sunlight is AM1.5G. The sphere is far smaller than the wavelength, and a value for a range is a mean over photon energy. The dip is the lowest clear local minimum from 390 to 750 nm, and its place is only rough.", "The lowest plasmon is taken as the first energy at which ε₁ rises through zero with an ε₂ under 2, or under 5 if that zero is sharp. The strongest peak of energy loss can lie far higher. Over 8 eV ε₁ often grazes zero, so the plasmon can be many eV wide, and another zero could have counted. Its energy hasn't been tested against measurement."], "structure": {"cell": {"a": 7.097, "c": 3.738}, "sites": [["Zr", "3f", 0.4058, 0, 0], ["Ti", "3g", 0.7514, 0, 0.5], ["Ge", "1a", 0, 0, 0], ["Ge", "2d", "1/3", "2/3", 0.5]], "relaxed_in": "r²SCAN", "starting_structure": "a calculated one from the Open Quantum Materials Database"}, "values": {"unscreened_plasma_energy_of_free_electrons_eV": 2.58, "least_unscreened_plasma_energy_over_polarisations_eV": 1.74, "polarisation_of_plasmon_and_onset": "along c", "lowest_plasmon_eV": 17.78, "interband_onset_eV": null, "reflectance_percent": {"450 nm": 40, "550 nm": 47, "633 nm": 57, "650 nm": 58}, "permittivity_at_633_nm": {"ε1": -4.0, "ε2": 18}, "dip_in_reflectance": {"wavelength_nm": 480, "reflectance_percent": 38}, "interband_ε2": {"0.5 eV": 50, "0.75 eV": 30, "1 eV": 26, "1.25 eV": 33, "1.5 eV": 38, "2 eV": 17, "3 eV": 17, "5 eV": 8.1}, "plasmonic_quality_−ε1/ε2_at_633_nm": 0.22, "colour_CIELAB": {"L*": 75, "a*": 7, "b*": 8, "C*": 11}, "sunlight_absorbed_by_an_opaque_piece_percent": 46, "daylight_through_a_10_nm_film_percent": 32, "width_of_hyperbolic_range_eV": 0.0, "absorption_of_a_small_sphere_in_water_um2_per_um3": {"400 to 700 nm": 15, "700 to 1350 nm": 3.9}, "mean_interband_ε2_from_800_to_2500_nm": 32}, "ground_state": {"method": "r²SCAN", "program": "dft", "energy_above_hull_meV_per_atom": 8, "magnetic_order": "none"}, "notes_on_the_results": {"notes": ["The free electrons' plasma energy is 2.58 eV (1.7 across c and 3.7 along c). The plasmon is given for light polarised along c, where the crystal conducts best. That polarisation's ε₁ first rises through zero at 0.76 eV, but with an ε₂ of 18 that is too damped to count as a plasmon. The lowest zero that is sharp, or has little loss, is the plasmon at 17.78 eV.", "Up to 8 eV, the mean ε₂ of the transitions between bands has local peaks of 39 at 1.4 eV, 17 at 3.1 eV and 10 at 5.9 eV. For light polarised along c, the ε₂ of the transitions between bands is already over 1 at 0.3 eV, the lowest energy that is looked at, so no onset is given. A clear window, in which it stays under 1 just above the plasmon, is looked for only where the plasmon lies under 5 eV.", "At 633 nm, depending on the polarisation, it reflects 59% across c and 51% along c, a contrast of 8 points.", "Between 0.5 and 5 eV, a small sphere of it in water absorbs with its most prominent peak at 2.30 eV, where its cross-section for each volume is 19 μm² per μm³ and ε is −0.27 + 9.6i for the polarisation that absorbs most. By 5 eV that cross-section has risen further, to 56. The sphere's plasmon needs ε₁ near −3.5 and a small ε₂.", "From 4.93 eV to 5.48 eV, ε₁ is negative for one polarisation and positive for another, and that is the widest of several such stretches. But to count as hyperbolic it has to be larger in size than ε₂ in both, and no such range is 0.05 eV wide. Within that stretch it comes nearest at 5.13 eV, where ε is 1.3 + 7.5i across c and −1.4 + 8.2i along c.", "The remaining notes are on the crystal's structure and ground state.", "The crystal lies 8 meV per atom above another structure of this formula, one from our own calculations in space group P4/nmm."]}, "run_times": {"this_property": ["r²SCAN single point with independent-particle optics (9 atoms, 432 k-points, 79 empty bands): 22 min on 4 vCPUs (AMD EPYC)."]}}